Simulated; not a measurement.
{"series": "Core levels after a step on bare monoclinic HfO₂(-111): Hf(NMe₂)₄ loses one NMe₂ after another, the first as it arrives from the gas", "what_changes": "the number of ligands already lost", "about": "These values are gathered from the members' own records, and the series may have further members that aren't given here. A pair of members is compared in the methods that have both. The methods disagree on it if two put it in opposite orders, each by more than any stated margin, and it's otherwise too close to tell if one is within that margin. Signs are counted likewise. A percentage is null where the mean size is within the margin. Agreement between methods doesn't show that they're right.", "quantities": [{"quantity": "Hf 4f7/2 binding energy from the clean face's vacuum level, in eV", "methods_and_checks": ["Plane-wave PAW DFT in VASP 6.6.1, as the difference of total energies with and without a core hole, corrected on a surface for the hole's periodic images. Each functional takes the same structure, which r²SCAN+rVV10 in our DFT code relaxed, mostly from a learned potential's proposal. Each element's binding energies are tied to one measured line, so the functionals' agreement on their size shows little, and it's their changes between members that test them. The runs have a frozen core, and on our test molecules r²SCAN's 2p shifts of Al, Si, P and S were on average 6 to 7% larger than all-electron PySCF's, by up to 0.6 eV, and some metals' were off by as large a share or more. A small shift whose initial- and final-state parts nearly cancel can be off by a larger one. A member with unlike atoms of an element gives the sort that its note names. Unless the quantity names an element, that atom can be of another element from one member to the next, as the one that binds comes first. Outside metals each face has its own zero, its vacuum level, so a change of binding energy between faces includes that of their potentials, and spectra wouldn't show it as it stands. Members can differ in their site and coverage, and their own records have the known errors."], "members": [{"member": "0", "note": "4f7/2 of Hf in C6H18HfN3, bonded to 3 N, and to 3 O of the surface; its own record has a doubt; its sort is unchecked against measurements", "r²SCAN": 21.14, "HSE06": 21.12, "PBEsol": 20.83}, {"member": "1", "note": "4f7/2 of Hf in C4H12HfN2, bonded to 2 N, and to 3 O of the surface; its sort is unchecked against measurements", "r²SCAN": 20.81, "HSE06": 20.8, "PBEsol": 20.54}], "agreement": {"margin": 0.1, "all methods": {"on_each_member's_sign": {"agree": 2, "disagree": 0}, "on_each_pair's_order": {"agree": 1, "disagree": 0}}, "HSE06 against r²SCAN": {"on_each_member's_sign": {"agree": 2, "disagree": 0}, "on_each_pair's_order": {"agree": 1, "disagree": 0}, "mean_difference": -0.015, "mean_absolute_difference_as_percent_of_the_mean_size": 0.1, "mean_absolute_difference_in_changes_between_members_as_percent_of_their_mean_size": 3.0}, "PBEsol against r²SCAN": {"on_each_member's_sign": {"agree": 2, "disagree": 0}, "on_each_pair's_order": {"agree": 1, "disagree": 0}, "mean_difference": -0.29, "mean_absolute_difference_as_percent_of_the_mean_size": 1.4, "mean_absolute_difference_in_changes_between_members_as_percent_of_their_mean_size": 12.1}}}, {"quantity": "N 1s binding energy from the clean face's vacuum level, in eV", "methods_and_checks": ["Plane-wave PAW DFT in VASP 6.6.1, as the difference of total energies with and without a core hole, corrected on a surface for the hole's periodic images. Each functional takes the same structure, which r²SCAN+rVV10 in our DFT code relaxed, mostly from a learned potential's proposal. Each element's binding energies are tied to one measured line, so the functionals' agreement on their size shows little, and it's their changes between members that test them. The runs have a frozen core, and on our test molecules r²SCAN's 2p shifts of Al, Si, P and S were on average 6 to 7% larger than all-electron PySCF's, by up to 0.6 eV, and some metals' were off by as large a share or more. A small shift whose initial- and final-state parts nearly cancel can be off by a larger one. A member with unlike atoms of an element gives the sort that its note names. Unless the quantity names an element, that atom can be of another element from one member to the next, as the one that binds comes first. Outside metals each face has its own zero, its vacuum level, so a change of binding energy between faces includes that of their potentials, and spectra wouldn't show it as it stands. Members can differ in their site and coverage, and their own records have the known errors."], "members": [{"member": "0", "note": "1s of N in C2H6N, bonded to 2 C, and to Hf of the surface; its own record has a doubt; its sort is unchecked against measurements", "r²SCAN": 402.07, "HSE06": 402.07, "PBEsol": 402.3}, {"member": "1", "note": "1s of N in C2H6N, bonded to 2 C, and to Hf of the surface; the mean of 1 at 402.14 and 1 at 402.99 in r²SCAN; its sort is unchecked against measurements", "r²SCAN": 402.57, "HSE06": 402.6, "PBEsol": 402.76}], "agreement": {"margin": 0.1, "all methods": {"on_each_member's_sign": {"agree": 2, "disagree": 0}, "on_each_pair's_order": {"agree": 1, "disagree": 0}}, "HSE06 against r²SCAN": {"on_each_member's_sign": {"agree": 2, "disagree": 0}, "on_each_pair's_order": {"agree": 1, "disagree": 0}, "mean_difference": 0.015, "mean_absolute_difference_as_percent_of_the_mean_size": 0.0, "mean_absolute_difference_in_changes_between_members_as_percent_of_their_mean_size": 6.0}, "PBEsol against r²SCAN": {"on_each_member's_sign": {"agree": 2, "disagree": 0}, "on_each_pair's_order": {"agree": 1, "disagree": 0}, "mean_difference": 0.21, "mean_absolute_difference_as_percent_of_the_mean_size": 0.1, "mean_absolute_difference_in_changes_between_members_as_percent_of_their_mean_size": 8.0}}}, {"quantity": "C 1s binding energy from the clean face's vacuum level, in eV", "methods_and_checks": ["Plane-wave PAW DFT in VASP 6.6.1, as the difference of total energies with and without a core hole, corrected on a surface for the hole's periodic images. Each functional takes the same structure, which r²SCAN+rVV10 in our DFT code relaxed, mostly from a learned potential's proposal. Each element's binding energies are tied to one measured line, so the functionals' agreement on their size shows little, and it's their changes between members that test them. The runs have a frozen core, and on our test molecules r²SCAN's 2p shifts of Al, Si, P and S were on average 6 to 7% larger than all-electron PySCF's, by up to 0.6 eV, and some metals' were off by as large a share or more. A small shift whose initial- and final-state parts nearly cancel can be off by a larger one. A member with unlike atoms of an element gives the sort that its note names. Unless the quantity names an element, that atom can be of another element from one member to the next, as the one that binds comes first. Outside metals each face has its own zero, its vacuum level, so a change of binding energy between faces includes that of their potentials, and spectra wouldn't show it as it stands. Members can differ in their site and coverage, and their own records have the known errors."], "members": [{"member": "0", "note": "1s of C in C6H18HfN3, bonded to 3 H and N; its own record has a doubt; its sort is unchecked against measurements", "r²SCAN": 290.99, "HSE06": 291.0, "PBEsol": 290.97}, {"member": "1", "note": "1s of C in C2H6N, bonded to 3 H and N; its sort is unchecked against measurements", "r²SCAN": 290.17, "HSE06": 290.17, "PBEsol": 290.17}], "agreement": {"margin": 0.1, "all methods": {"on_each_member's_sign": {"agree": 2, "disagree": 0}, "on_each_pair's_order": {"agree": 1, "disagree": 0}}, "HSE06 against r²SCAN": {"on_each_member's_sign": {"agree": 2, "disagree": 0}, "on_each_pair's_order": {"agree": 1, "disagree": 0}, "mean_difference": 0.005, "mean_absolute_difference_as_percent_of_the_mean_size": 0.0, "mean_absolute_difference_in_changes_between_members_as_percent_of_their_mean_size": 1.2}, "PBEsol against r²SCAN": {"on_each_member's_sign": {"agree": 2, "disagree": 0}, "on_each_pair's_order": {"agree": 1, "disagree": 0}, "mean_difference": -0.01, "mean_absolute_difference_as_percent_of_the_mean_size": 0.0, "mean_absolute_difference_in_changes_between_members_as_percent_of_their_mean_size": 2.4}}}, {"quantity": "shift from the substrate's own line, of a surface atom that the species has changed, in eV", "methods_and_checks": ["Plane-wave PAW DFT in VASP 6.6.1, as the difference of total energies with and without a core hole, corrected on a surface for the hole's periodic images. Each functional takes the same structure, which r²SCAN+rVV10 in our DFT code relaxed, mostly from a learned potential's proposal. Each element's binding energies are tied to one measured line, so the functionals' agreement on their size shows little, and it's their changes between members that test them. The runs have a frozen core, and on our test molecules r²SCAN's 2p shifts of Al, Si, P and S were on average 6 to 7% larger than all-electron PySCF's, by up to 0.6 eV, and some metals' were off by as large a share or more. A small shift whose initial- and final-state parts nearly cancel can be off by a larger one. A member with unlike atoms of an element gives the sort that its note names. Unless the quantity names an element, that atom can be of another element from one member to the next, as the one that binds comes first. Outside metals each face has its own zero, its vacuum level, so a change of binding energy between faces includes that of their potentials, and spectra wouldn't show it as it stands. Members can differ in their site and coverage, and their own records have the known errors."], "members": [{"member": "0", "note": "1s of surface O bonded to 2 Hf, and to Hf of the species; its own record has a doubt; its sort is unchecked against measurements", "r²SCAN": -0.17, "HSE06": -0.17, "PBEsol": -0.15}, {"member": "1", "note": "1s of surface O bonded to Hf, and to Hf of the species; its sort is unchecked against measurements", "r²SCAN": -0.63, "HSE06": -0.67, "PBEsol": -0.61}], "agreement": {"margin": 0.1, "all methods": {"on_each_member's_sign": {"agree": 2, "disagree": 0}, "on_each_pair's_order": {"agree": 1, "disagree": 0}}, "HSE06 against r²SCAN": {"on_each_member's_sign": {"agree": 2, "disagree": 0}, "on_each_pair's_order": {"agree": 1, "disagree": 0}, "mean_difference": -0.02, "mean_absolute_difference_as_percent_of_the_mean_size": 5.0, "mean_absolute_difference_in_changes_between_members_as_percent_of_their_mean_size": 8.7}, "PBEsol against r²SCAN": {"on_each_member's_sign": {"agree": 2, "disagree": 0}, "on_each_pair's_order": {"agree": 1, "disagree": 0}, "mean_difference": 0.02, "mean_absolute_difference_as_percent_of_the_mean_size": 5.0, "mean_absolute_difference_in_changes_between_members_as_percent_of_their_mean_size": 0.0}}}]}